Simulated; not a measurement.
{"formula": "Cs2CO3", "space_group": "P2_1/c", "property": "relaxed structure and ground state", "method": {"name": "PBE", "program": "dft", "in_general": "The crystal is relaxed with density functional theory in a plane-wave PAW code, using PBE, a GGA functional, with spin. DFT starts from a learned potential's guess (PET-MAD or PET-OMat) where that lies near the starting structure, and from the starting structure too where the guess goes far. A few collinear magnetic orders are tried wherever a moment survives, and the relaxation keeps the starting symmetry unless such an order lowers it. All this is at 0 K, for perfectly ordered crystals, without zero-point energy, spin–orbit coupling, a Hubbard U or long-range dispersion forces."}, "values": {"volume_Å3_per_atom": 22.71, "density_g_per_cm3": 3.97, "formation_energy_eV_per_atom": -1.738, "band_gap_eV": 3.13, "least_direct_gap_eV": 3.13, "magnetic_order": "none"}, "structure": {"cell": {"a": 6.257, "b": 10.579, "c": 8.254, "beta": 94.01}, "sites": [["Cs", "4e", 0.245, 0.2148, 0.483], ["Cs", "4e", 0.2557, 0.5831, 0.3304], ["C", "4e", 0.2487, 0.5833, 0.733], ["O", "4e", 0.0757, 0.6368, 0.7789], ["O", "4e", 0.2458, 0.0358, 0.1909], ["O", "4e", 0.4248, 0.6485, 0.7255]], "relaxed_in": "PBE", "starting_structure": "a calculated one from the Materials Project", "before_relaxation": {"space_group": "P2_1/c", "cell": {"a": 6.166, "b": 10.399, "c": 7.989, "beta": 97.02}, "sites": [["Cs", "4e", 0.2385, 0.2163, 0.4773], ["Cs", "4e", 0.2582, 0.5834, 0.3183], ["C", "4e", 0.2542, 0.5803, 0.7367], ["O", "4e", 0.0982, 0.6262, 0.8141], ["O", "4e", 0.2415, 0.0364, 0.1774], ["O", "4e", 0.4234, 0.6504, 0.7154]]}}, "notes_on_the_results": {"notes": ["Relaxed Cs₂CO₃: space group P2_1/c, 24 atoms in the primitive cell, 22.71 Å³ per atom, 3.97 g/cm³", "Neighbours: Cs1 has 6 O at 3.02 to 3.25 Å [CsO₆ octahedron, angles 78 to 115°]. Cs2 has 8 O at 3.17 to 3.43 Å and 1 C at 3.33 Å [3 more C at 3.62 to 3.64 Å]. C has 3 O (2 at 1.30 and 1 at 1.31 Å) and 1 Cs at 3.33 Å. O1 has 1 C at 1.30 Å and 4 Cs at 3.02 to 3.25 Å. O2 has 1 C at 1.31 Å and 5 Cs at 3.07 to 3.23 Å. O3 has 1 C at 1.30 Å and 5 Cs at 3.13 to 3.43 Å.", "DFT ends in this structure both from the starting structure and from a learned potential's guess.", "Formation energy: −1.738 eV per atom, from bcc Cs (space group Im-3m), graphite (space group P6_3/mmc) and O₂ molecules.", "Magnetism: no moments survive from a start with parallel spins.", "Band gap (PBE): 3.13 eV, direct, at Γ."]}, "run_times": {"this_calculation": ["The learned potential PET-MAD, first guess at the structure, which DFT may not use (24 atoms): 13 s on 4 vCPUs (Intel Xeon).", "PBE single point, 2 runs (24 atoms, 24 k-points, spin-polarised): 42 to 43 s each on 4 vCPUs (Intel Xeon).", "PBE single point (24 atoms, 72 k-points): 7 s on 16 vCPUs (AMD EPYC).", "PBE relaxation (24 atoms, 24 k-points, 6 steps): 17 s on 16 vCPUs (Intel Xeon).", "PBE relaxation (24 atoms, 12 k-points, 7 steps): 19 s on 4 vCPUs (Intel Xeon).", "PBE single point with band energies (24 atoms, 24 k-points, bands at 56 k-points): 31 s on 16 vCPUs (Intel Xeon).", "PBE single point with band energies (24 atoms, 24 k-points, bands at 5 k-points): 18 s on 4 vCPUs (Intel Xeon).", "Together these used 24 vCPU-minutes."]}}